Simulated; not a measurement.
{"formula": "FrReF6", "space_group": "R-3m", "property": "relaxed structure and formation energy", "method": {"name": "r²SCAN", "program": "dft", "known_error": "On oxides and halides in our tests, it missed measured formation enthalpies by 0.07 eV per atom and volumes by 1% on average."}, "notes": ["A learned potential took the relaxation's first steps, and DFT finished it. No distortion of lower symmetry was looked for, except any that an order of spins or orbitals brings, so the crystal may be unstable against one.", "The values with spin–orbit coupling rest on a further run, with no atom moved and the spins started along c. All the others leave it out.", "The hull is built from a list of measured and predicted phases of these elements, in the same method. Most of those were relaxed by a learned potential and then loosely by DFT, which in a few left the potential's cell as it was.", "The formation energy is relative to bcc Fr (a calculated form, as the solid has never been made), hcp Re and F₂ molecules.", "Nearly all the compounds of Fr from which the hull is built are copies of like elements' compounds, so a missing competing phase is likelier than usual.", "Francium has no stable isotope, so this crystal is radioactive.", "The magnetic orders were compared without spin–orbit coupling, which is strong on Re, and can change which is lowest.", "r²SCAN can choose the wrong magnetic order, or give one to a crystal that really has none."], "caution": "Some of these results are doubtful; see the notes after them.", "values": {"formation_energy_eV_per_atom": -2.632, "energy_above_hull_meV_per_atom": 0, "band_gap_eV": 0.41, "gap_is_direct": true, "least_direct_gap_eV": 0.41, "density_g_per_cm3": 5.5, "volume_Å3_per_atom": 19.75, "magnetic_order": "ferromagnetic", "kind_of_order_is_decided_in_this_method": false, "net_moment_μB_per_formula_unit": 2.0, "formation_energy_with_spin_orbit_eV_per_atom": -2.629, "band_gap_with_spin_orbit_eV": 0.39, "dimensions_of_bonding": 3, "is_polar": false, "nearest_neighbours_Å": {"Re–F": 1.89, "Fr–F": 3.19}, "neighbours": {"Fr": "12 F (6 at 3.19 and 6 at 3.36 Å)", "Re": "6 F at 1.89 Å [ReF₆ octahedron]", "F": "1 Re at 1.89 Å and 2 Fr at 3.19 and 3.36 Å"}, "lowest_mixture_of_other_formulas": [{"formula": "Fr2ReF6", "space_group": "P-3m1", "share_of_atoms": 0.562, "formation_energy_eV_per_atom": -2.757, "structure_is_by_analogy": true}, {"formula": "ReF6", "space_group": "Pnma", "share_of_atoms": 0.438, "formation_energy_eV_per_atom": -2.344, "structure_is_from": "the Materials Project"}], "energy_above_that_mixture_meV_per_atom": -56}, "structure": {"cell": {"a": 8.148, "c": 8.246}, "sites": [["Fr", "3a", 0, 0, 0], ["Re", "3b", 0, 0, 0.5], ["F", "18h", 0.108, 0.892, 0.6362]], "relaxed_in": "r²SCAN", "before_relaxation": {"source": "a guess, made by putting other elements into another crystal's structure, with its cell estimated from like compounds, by learned potentials and a fit to DFT's volumes", "space_group": "R-3m", "cell": {"a": 8.027, "c": 8.142}, "sites": [["Fr", "3a", 0, 0, 0], ["Re", "3b", 0, 0, 0.5], ["F", "18h", 0.1107, 0.8893, 0.6384]]}}, "notes_on_the_results": {"notes": ["Another state ties with parallel spins, which are shown by convention.", "The lowest orders that were compared lie within 1 meV per magnetic atom of each other, so in this method the crystal would order only below about 10 K, if at all, unless other pairs of spins couple more strongly.", "Another structure of this formula, one built by analogy with a form of CsReF₆, in space group R-3, lies 4 meV per atom below the crystal, which counts as a tie, and its volume is about 5% smaller.", "The relaxed crystal is itself among the listed phases, one built by analogy with a form of CsReF₆.", "The magnetic order is undecided, since the lowest states are too close to rank with confidence.", "The gap depends on the order: in r²SCAN and on the same k-points, another state, with opposed spins and no net moment, has a gap that is 0.09 eV wider.", "A distortion to a lower symmetry strains the crystal by up to 2.0% and shifts atoms by up to 0.02 Å, which is averaged out in the structure that is given.", "The band gap is direct, at the zone-boundary point k = (0.5, 0.5, 0). Both edges of the gap belong to the majority spin. Here k is in the reciprocal axes of the conventional cell.", "Spin–orbit coupling changes the gap by at most a third, and on average narrows the direct gaps by under a third of the least one, so the bands are taken not to be inverted by it.", "Without a U, the gap in r²SCAN of a compound with moments on an open d shell can be several times too narrow."]}, "run_times": {"relaxation_and_ground_state": ["The learned potential PET-MAD, first guess at the structure, which DFT may not use (8 atoms): 11 s on 4 vCPUs (AMD EPYC).", "r²SCAN single point, 15 runs: from 4 s (8 atoms, 128 k-points, light settings) to 21 s (8 atoms, 540 k-points, spin-polarised) on 4 vCPUs, summing to 3.3 min.", "r²SCAN single point, 7 runs (spin-polarised): from 12 s (16 atoms, 64 k-points, light settings) to 42 s (16 atoms, 120 k-points) on 16 vCPUs, summing to 2.9 min.", "r²SCAN relaxation, 3 runs (spin-polarised): from 10 s (8 atoms, 120 k-points, 2 steps) to 2.2 min (16 atoms, 60 k-points, 18 steps) on 16 vCPUs, summing to 2.9 min.", "r²SCAN relaxation, unconverged (8 atoms, 120 k-points, spin-polarised, 30 steps): 2.4 min on 16 vCPUs (Intel Xeon).", "r²SCAN single point with band energies, 3 runs (8 atoms, 240 k-points, spin-polarised): from 9 s (bands at 25 k-points) to 23 s (bands at 258 k-points) on 16 vCPUs, summing to 50 s.", "r²SCAN single point with band energies (8 atoms, 81 k-points, bands at 14 k-points, spin-polarised): 14 s on 4 vCPUs (AMD EPYC).", "r²SCAN+SOC single point with band energies, 2 runs (8 atoms, 81 k-points): 50 s (bands at 14 k-points) and 93 s (with a search for the band edges over many further k-points) on 16 vCPUs (Intel Xeon).", "Together these used 3.3 vCPU-hours."]}}